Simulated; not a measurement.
{"formula": "TbNiSn", "space_group": "Pnma", "property": "relaxed structure and formation energy", "method": {"name": "r²SCAN", "program": "our DFT code", "known_error": "On compounds of trivalent lanthanides with 4f in the core in our tests, it missed measured volumes by 1.5% and five formation enthalpies by 0.1 eV per atom on average. Its competing phases and elements may have used one too. Put on one zero, their energies agreed within 0.13 meV per atom in nine of ten, but about one magnetic run in fifty ended in another state."}, "notes": ["A learned potential took the relaxation's first steps, and DFT finished it. No distortion of lower symmetry was looked for, except any that an order of spins or orbitals brings, so the crystal may be unstable against one.", "The values with spin–orbit coupling rest on a further run, with no atom moved. All the others leave it out. The coupling's change in the states at the Fermi level is from a coarse mesh of k-points, which in our tests left it up to 0.06 per eV per atom off.", "The hull is built from a list of measured and predicted phases of these elements, in the same method. Most of those were relaxed by a learned potential and then loosely by DFT, which in a few left the potential's cell as it was.", "The states at the Fermi level are averaged over about 0.1 eV.", "Tb is calculated as trivalent, with its 4f electrons held in the core, so their moment and levels are left out. Its PAW file is pslibrary's, regenerated with an added f projector that was set by agreement with VASP.", "Holding 4f in the core leaves false steps in formation energy from one lanthanide to the next. The energy above the hull mostly cancels these steps. r²SCAN puts grey tin, the reference for Sn, about 0.1 eV per atom too far below white tin, the metal (against the real difference in Mehl et al., arXiv:2010.07168). So a metal's formation energy can be about 0.1 eV too high for each Sn atom, as our fit to measured intermetallics also finds, with a wide scatter. That changes its energy above the hull only where elemental Sn is a competing phase. A frozen 4f shell overstates the lanthanides' contraction. In our r²SCAN tests against measured cells, insulators' volumes were typically 2% too large with Pr or Nd and 1 to 2% too small with Dy to Tm, against 0.5% too large with Y, La or Lu.", "Its values with spin–orbit coupling are our DFT code's without it, plus the changes that VASP finds in r²SCAN, since our DFT code can't add it with our PAW files that hold 4f electrons in the core."], "caution": "Some of these results are doubtful; see the notes after them.", "values": {"formation_energy_eV_per_atom": -0.713, "energy_above_hull_meV_per_atom": 0, "band_gap_eV": 0.0, "states_at_fermi_level_per_eV_per_atom": 0.56, "unenhanced_sommerfeld_coefficient_mJ_per_K2_per_mol_of_atoms": 1.32, "density_g_per_cm3": 9.17, "volume_Å3_per_atom": 20.29, "magnetic_order_without_4f_moments": "none", "formation_energy_with_spin_orbit_eV_per_atom": -0.71, "band_gap_with_spin_orbit_eV": 0.0, "states_at_fermi_level_with_spin_orbit_per_eV_per_atom": 0.57, "dimensions_of_bonding": 3, "is_polar": false, "nearest_neighbours_Å": {"Ni–Sn": 2.59, "Tb–Ni": 3.0}, "neighbours": {"Tb": "6 Ni (1 at 3.00, 2 at 3.06 and 3 at 3.30 Å), 6 Sn at 3.11 to 3.21 Å and 2 Tb at 3.66 Å", "Ni": "4 Sn (2 at 2.59, 1 at 2.63 and 1 at 2.77 Å) and 6 Tb (1 at 3.00, 2 at 3.06 and 3 at 3.30 Å)", "Sn": "4 Ni (2 at 2.59, 1 at 2.63 and 1 at 2.77 Å) and 6 Tb at 3.11 to 3.21 Å"}, "shortest_distances_of_other_pairs_Å": {"Sn–Sn": 3.75, "Ni–Ni": 3.84}, "lowest_mixture_of_other_formulas": [{"formula": "Tb3Ni2Sn3", "space_group": "Cmcm", "share_of_atoms": 0.821, "formation_energy_eV_per_atom": -0.746, "structure_is_from": "Alexandria"}, {"formula": "TbNi5Sn", "space_group": "P6_3/mmc", "share_of_atoms": 0.179, "formation_energy_eV_per_atom": -0.344, "structure_is_by_analogy": true}], "energy_above_that_mixture_meV_per_atom": -39}, "structure": {"cell": {"a": 7.164, "b": 4.457, "c": 7.628}, "sites": [["Tb", "4c", 0.0148, 0.25, 0.2019], ["Ni", "4c", 0.3017, 0.25, 0.915], ["Sn", "4c", 0.189, 0.25, 0.5873]], "relaxed_in": "r²SCAN", "before_relaxation": {"source": "a calculated one from the Materials Project", "space_group": "Pnma", "cell": {"a": 7.155, "b": 4.46, "c": 7.63}, "sites": [["Tb", "4c", 0.0148, 0.25, 0.2014], ["Ni", "4c", 0.3008, 0.25, 0.9157], ["Sn", "4c", 0.1885, 0.25, 0.5873]]}}, "notes_on_the_results": {"notes": ["The formation energy is relative to hcp Tb (taken without spin, though weak 5d moments would lower it by about 20 meV per atom), ferromagnetic fcc Ni and grey Sn.", "Learned potentials relaxed some other structures of this formula and put them higher, and DFT didn't calculate them, so one may still be lower. The nearest is in space group P-62m, and is estimated to lie about 30 meV per atom higher.", "The relaxed crystal is itself among the listed phases, one from the Materials Project, and the Materials Project or the COD lists a sample in its space group.", "No lower state came from starting with parallel or opposed spins."]}, "run_times": {"relaxation_and_ground_state": ["The learned potential PET-OMat, first guess at the structure, which DFT may not use (12 atoms): 9 s on 4 vCPUs (AMD EPYC).", "Our DFT code, r²SCAN single point, 8 runs (12 atoms): from 15 s (144 k-points, light settings) to 49 s (144 k-points, spin-polarised, light settings) on 4 vCPUs (AMD EPYC), summing to 4.0 min.", "Our DFT code, r²SCAN single point, 4 runs: from 15 s (12 atoms, 400 k-points) to 36 s (24 atoms, 80 k-points, spin-polarised, light settings) on 16 vCPUs (AMD EPYC), summing to 99 s.", "Our DFT code, r²SCAN relaxation (12 atoms, 160 k-points, 5 steps): 15 s on 16 vCPUs (AMD EPYC).", "Our DFT code, r²SCAN single point with band energies (12 atoms, 180 k-points, bands at 186 k-points): 38 s on 16 vCPUs (AMD EPYC)."]}}